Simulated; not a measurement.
{"material": "GeS on PtSTe", "family": "stacked monolayers of unlike semiconductors", "design": {"first": "PtSTe", "second": "GeS"}, "what": "The band offsets of one monolayer on another. The barrier for an electron is the second sheet's conduction edge less the first's, and for a hole the first's valence edge less the second's. Where a sheet's two faces are of different elements, the one named last faces the other sheet. A polar sheet's free structure may be given either way up. No sheet's stability was tested. Structures are Cartesian, in Å.", "method": "Each free sheet is relaxed in r²SCAN+rVV10 within its structure type, after a rough relaxation in PBEsol. Its band edges against the vacuum are HSE06's, with r²SCAN's shift by spin–orbit coupling. A slightly strained common cell, relaxed in r²SCAN+rVV10, adds the dipole that joining makes. It stands for a twisted or incommensurate stack, on which the spacing and binding depend. The sheets' mixing of states and screening of each other are left out, as are excitons, and an alloy is one ordered cell. All is in VASP, without spin polarisation.", "check_against_measurements": {"summary": "No barrier for electrons was scored against a measurement in this family. Five between dichalcogenides of Mo, W or Pt were missed by 0.07 eV on average (Baranowski 2017, Li 2021, Catanzaro 2023, Zhao 2024, Zhang 2025). The one that was found for another sheet, from MoS₂ into BN, is converted from two measurements for holes that disagree (Xing 2020, Huberich 2026), and the calculation is 1.3 eV under their mean. The barrier for holes failed its check, mostly through doubtful measurements that it missed by up to 2.8 eV, as from WSe₂ into SnS₂ (Zribi 2019). It was 0.4 to 0.5 eV too small into BN from three dichalcogenides (Ulstrup 2019, Sushko 2020, Magorrian 2022), and 0.4 too large from MoSe₂ into PbI₂ (Xiao 2020). From WS₂ into GaS it is 0.97 eV, against 0.58 for stoichiometric GaS and 0.92 for a sulphur-poor film (Lu 2021). The least change below is a guess from those misses. No binding energy was checked.", "properties": {"barrier for electrons": {"bar": "unchecked", "least_change_taken_as_resolved": "0.6 eV"}}, "failed": {"barrier for holes": "an error in a change of 1.12 eV, against a bar of 0.35 and 1.07 for predicting no change, mostly through three doubtful measurements among nine"}}, "caution": "Some of these results are doubtful; see the notes after them.", "first": {"name": "PtSTe", "formula": "PtTeS", "structure_type": "octahedra, like CdI₂", "edges_against_the_facing_vacuum_eV": {"r2SCAN": {"valence": -4.989, "conduction": -3.911}, "HSE06": {"valence": -5.158, "conduction": -3.717}, "HSE06_with_spin_orbit_shift": {"valence": -4.976, "conduction": -3.746}}, "edges_in_this_cell's_zone": ["Γ", "K"], "gap_eV": 1.23, "least_direct_gap_eV": 1.786, "vacuum_rise_from_far_to_facing_side_eV": -1.621, "before_relaxing": {"symbols": ["S", "Pt", "Te"], "cell": [[3.4463, 0.0, 0.0], [-1.72315, 2.984583, 0.0], [0.0, 0.0, 17.243592]], "positions": [[-0.0, 1.989722, 7.0], [0.0, 0.0, 8.359818], [1.72315, 0.994861, 10.243592]]}, "relaxed": {"symbols": ["S", "Pt", "Te"], "cell": [[3.755893, 0.0, 0.0], [-1.877947, 3.252699, 0.0], [0.0, 0.0, 16.6527]], "positions": [[-0.0, 2.168466, 7.0], [-0.0, 0.0, 8.208981], [1.877947, 1.084233, 9.6527]]}}, "second": {"name": "GeS", "formula": "GeS", "structure_type": "puckered, like black phosphorus", "edges_against_the_facing_vacuum_eV": {"r2SCAN": {"valence": -5.31, "conduction": -3.317}, "HSE06": {"valence": -5.547, "conduction": -3.118}, "HSE06_with_spin_orbit_shift": {"valence": -5.545, "conduction": -3.165}}, "edges_in_this_cell's_zone": ["Γ", "0.68 Å⁻¹ from Γ"], "gap_eV": 2.38, "least_direct_gap_eV": 2.438, "vacuum_rise_from_far_to_facing_side_eV": 0.0, "before_relaxing": {"symbols": ["Ge", "S", "Ge", "S"], "cell": [[3.7125, 0.0, 0.0], [0.0, 4.095, 0.0], [0.0, 0.0, 16.385]], "positions": [[0.0, 0.1638, 9.385], [1.85625, 1.8837, 9.385], [1.85625, 2.2113, 7.0], [0.0, -0.1638, 7.0]]}, "relaxed": {"symbols": ["Ge", "S", "Ge", "S"], "cell": [[3.533215, 0.0, 0.0], [0.0, 4.599905, 0.0], [0.0, 0.0, 16.607049]], "positions": [[3.533215, 0.345989, 9.607049], [1.766607, 1.953964, 9.303468], [1.766607, 2.645942, 7.0], [-0.0, 4.253916, 7.303581]]}}, "alignment": "type I, with both carriers lowest in PtSTe", "barriers_from_first_into_second_eV": {"electron": 0.672, "hole": 0.479}, "stack": {"principal_strains": [[0.0075, -0.0084], [0.0087, -0.0073]], "spacing_A": 3.409, "rigid_binding_meV_per_A2": 18.52, "rise_of_second_sheet_by_the_dipole_eV": 0.09, "before_relaxing": {"symbols": ["S", "Pt", "Te", "S", "Pt", "Te", "S", "Pt", "Te", "S", "Pt", "Te", "S", "Pt", "Te", "S", "Pt", "Te", "S", "Pt", "Te", "S", "Pt", "Te", "S", "Pt", "Te", "S", "Pt", "Te", "S", "Pt", "Te", "S", "Pt", "Te", "S", "Pt", "Te", "S", "Pt", "Te", "S", "Pt", "Te", "S", "Pt", "Te", "Ge", "S", "Ge", "S", "Ge", "S", "Ge", "S", "Ge", "S", "Ge", "S", "Ge", "S", "Ge", "S", "Ge", "S", "Ge", "S", "Ge", "S", "Ge", "S", "Ge", "S", "Ge", "S", "Ge", "S", "Ge", "S", "Ge", "S", "Ge", "S", "Ge", "S", "Ge", "S", "Ge", "S", "Ge", "S", "Ge", "S", "Ge", "S"], "cell": [[9.896141, 0.0, 0.0], [-2.54806, 19.732335, 0.0], [0.0, 0.0, 23.111749]], "positions": [[6.425836, 4.521994, 7.0], [7.862855, 6.166355, 8.208981], [5.748074, 6.577445, 9.6527], [5.66658, 0.822181, 7.0], [7.103599, 2.466542, 8.208981], [4.988817, 2.877633, 9.6527], [5.151807, 14.388161, 7.0], [6.588825, 16.032522, 8.208981], [4.474044, 16.443613, 9.6527], [4.39255, 10.688348, 7.0], [5.829569, 12.332709, 8.208981], [3.714788, 12.7438, 9.6527], [3.633293, 6.988536, 7.0], [5.070312, 8.632897, 8.208981], [2.955531, 9.043987, 9.6527], [2.874037, 3.288723, 7.0], [4.311056, 4.933084, 8.208981], [2.196275, 5.344174, 9.6527], [-0.433279, 19.321245, 7.0], [3.551799, 1.233271, 8.208981], [1.437018, 1.644362, 9.6527], [2.359264, 16.854703, 7.0], [3.796283, 18.499064, 8.208981], [1.681501, 18.910155, 9.6527], [1.600007, 13.15489, 7.0], [3.037026, 14.799251, 8.208981], [0.922245, 15.210342, 9.6527], [0.840751, 9.455077, 7.0], [2.27777, 11.099438, 8.208981], [0.162988, 11.510529, 9.6527], [0.081494, 5.755265, 7.0], [1.518513, 7.399626, 8.208981], [-0.596268, 7.810716, 9.6527], [9.218379, 2.055452, 7.0], [0.759257, 3.699813, 8.208981], [8.540617, 4.110904, 9.6527], [5.911063, 18.087974, 7.0], [0.0, 0.0, 8.208981], [7.78136, 0.411091, 9.6527], [-1.192536, 15.621432, 7.0], [0.244483, 17.265793, 8.208981], [-1.870298, 17.676884, 9.6527], [7.944349, 11.921619, 7.0], [-0.514773, 13.56598, 8.208981], [7.266587, 13.977071, 9.6527], [7.185093, 8.221806, 7.0], [-1.27403, 9.866167, 8.208981], [6.50733, 10.277258, 9.6527], [1.199109, 14.845568, 13.5047], [3.327078, 15.915115, 13.808281], [3.979316, 15.667749, 16.111749], [6.107283, 16.737296, 15.808168], [5.53484, 13.201207, 13.5047], [7.662809, 14.270754, 13.808281], [8.315046, 14.023388, 16.111749], [0.546872, 15.092934, 15.808168], [-0.025571, 11.556846, 13.5047], [2.102398, 12.626393, 13.808281], [2.754635, 12.379026, 16.111749], [4.882603, 13.448573, 15.808168], [4.31016, 9.912484, 13.5047], [6.438128, 10.982032, 13.808281], [7.090366, 10.734665, 16.111749], [-0.677808, 11.804212, 15.808168], [8.64589, 8.268123, 13.5047], [0.877717, 9.33767, 13.808281], [1.529955, 9.090304, 16.111749], [3.657922, 10.159851, 15.808168], [3.085479, 6.623762, 13.5047], [5.213448, 7.693309, 13.808281], [5.865685, 7.445943, 16.111749], [7.993653, 8.515489, 15.808168], [7.42121, 4.979401, 13.5047], [-0.346963, 6.048948, 13.808281], [0.305275, 5.801581, 16.111749], [2.433242, 6.871128, 15.808168], [1.860799, 3.335039, 13.5047], [3.988768, 4.404587, 13.808281], [4.641005, 4.15722, 16.111749], [6.768972, 5.226767, 15.808168], [6.19653, 1.690678, 13.5047], [8.324498, 2.760225, 13.808281], [8.976736, 2.512859, 16.111749], [1.208562, 3.582406, 15.808168], [-1.911941, 19.778652, 13.5047], [2.764087, 1.115864, 13.808281], [3.416325, 0.868498, 16.111749], [5.544292, 1.938044, 15.808168], [2.42379, 18.134291, 13.5047], [4.551758, 19.203838, 13.808281], [5.203996, 18.956471, 16.111749], [9.880023, 0.293683, 15.808168], [6.75952, 16.489929, 13.5047], [-1.008652, 17.559477, 13.808281], [-0.356415, 17.31211, 16.111749], [1.771552, 18.381657, 15.808168]]}, "relaxed": {"symbols": ["S", "Pt", "Te", "S", "Pt", "Te", "S", "Pt", "Te", "S", "Pt", "Te", "S", "Pt", "Te", "S", "Pt", "Te", "S", "Pt", "Te", "S", "Pt", "Te", "S", "Pt", "Te", "S", "Pt", "Te", "S", "Pt", "Te", "S", "Pt", "Te", "S", "Pt", "Te", "S", "Pt", "Te", "S", "Pt", "Te", "S", "Pt", "Te", "Ge", "S", "Ge", "S", "Ge", "S", "Ge", "S", "Ge", "S", "Ge", "S", "Ge", "S", "Ge", "S", "Ge", "S", "Ge", "S", "Ge", "S", "Ge", "S", "Ge", "S", "Ge", "S", "Ge", "S", "Ge", "S", "Ge", "S", "Ge", "S", "Ge", "S", "Ge", "S", "Ge", "S", "Ge", "S", "Ge", "S", "Ge", "S"], "cell": [[9.896141, 0.0, 0.0], [-2.54806, 19.732335, 0.0], [0.0, 0.0, 22.703906]], "positions": [[6.433126, 4.530494, 7.018717], [7.85979, 6.164557, 8.231191], [5.730524, 6.572542, 9.681954], [5.680581, 0.83801, 7.014834], [7.100422, 2.470911, 8.235532], [4.96357, 2.884956, 9.671966], [5.165394, 14.391729, 7.012449], [6.587383, 16.036624, 8.221857], [4.462981, 16.442509, 9.675747], [4.414544, 10.689513, 7.007388], [5.831497, 12.331216, 8.225637], [3.70136, 12.736262, 9.666938], [3.64747, 6.999117, 7.003627], [5.072734, 8.6328, 8.225936], [2.940623, 9.03279, 9.662948], [2.880597, 3.309529, 7.0], [4.312424, 4.941511, 8.218255], [2.183859, 5.335318, 9.661607], [-0.43377, 19.337026, 7.001539], [3.553073, 1.248632, 8.206198], [1.428624, 1.643319, 9.65773], [2.375135, 16.868094, 7.007495], [3.798528, 18.506966, 8.227997], [1.65883, 18.923342, 9.651203], [1.614951, 13.160733, 7.00128], [3.046614, 14.80365, 8.215189], [0.914618, 15.214706, 9.638354], [0.847591, 9.453368, 7.004304], [2.291288, 11.098345, 8.20585], [0.169832, 11.503462, 9.642022], [0.080583, 5.754633, 7.007165], [1.526097, 7.39815, 8.20944], [-0.592055, 7.799541, 9.658302], [9.21497, 2.060531, 7.013711], [0.760341, 3.704242, 8.213328], [8.537834, 4.106609, 9.674231], [5.913788, 18.095365, 7.015114], [9.893119, 0.007722, 8.219796], [7.77258, 0.412036, 9.681202], [-1.190482, 15.626794, 7.004304], [0.245861, 17.277414, 8.203612], [-1.879017, 17.677126, 9.657887], [7.950189, 11.920103, 7.012549], [-0.511775, 13.568136, 8.209707], [7.257982, 13.9718, 9.663892], [7.191662, 8.224875, 7.01808], [8.623208, 9.862521, 8.22317], [6.495562, 10.267323, 9.676654], [1.169573, 14.835385, 13.139634], [3.324167, 15.894284, 13.365587], [3.982668, 15.656392, 15.675846], [6.1046, 16.73963, 15.367033], [5.563018, 13.203807, 13.063061], [7.691669, 14.277058, 13.377613], [-1.587461, 14.018391, 15.703906], [0.544232, 15.094384, 15.456791], [-0.059448, 11.559646, 13.124327], [2.09647, 12.617845, 13.350793], [2.753903, 12.370547, 15.667965], [4.876946, 13.448744, 15.370225], [4.330939, 9.923161, 13.062652], [6.460813, 10.998245, 13.37442], [7.089787, 10.728798, 15.696432], [-0.679149, 11.80573, 15.446532], [8.620256, 8.269636, 13.064775], [0.868345, 9.342225, 13.32722], [1.525381, 9.0842, 15.657489], [3.648759, 10.160181, 15.371475], [3.089354, 6.62986, 13.054568], [5.222364, 7.709737, 13.349264], [5.86745, 7.441726, 15.675634], [7.989205, 8.519004, 15.396265], [7.419425, 4.968421, 13.046721], [-0.349607, 6.054474, 13.325504], [0.30277, 5.796073, 15.658829], [2.425907, 6.874522, 15.368998], [1.857523, 3.328619, 13.047234], [3.990664, 4.411642, 13.327922], [4.641301, 4.152411, 15.660806], [6.76221, 5.232348, 15.365492], [6.210258, 1.668086, 13.058623], [8.332186, 2.752253, 13.345387], [8.97847, 2.50398, 15.668709], [1.204175, 3.58829, 15.363495], [0.642016, 0.033687, 13.050274], [2.77424, 1.111538, 13.335085], [3.412831, 0.864247, 15.668213], [5.537187, 1.943715, 15.367676], [2.415425, 18.109418, 13.109818], [4.554826, 19.18446, 13.362454], [5.208092, 18.945483, 15.675578], [-0.018276, 0.298608, 15.362831], [6.779031, 16.480288, 13.057947], [-0.987361, 17.554336, 13.355942], [-0.364198, 17.307478, 15.686458], [1.766311, 18.383652, 15.413716]]}}, "notes_on_the_results": {"warnings": ["One barrier is too near zero for this method to settle the type of alignment."]}, "run_times": ["r²SCAN+rVV10 relaxation of a free sheet in VASP, on 8×8 k-points (3 atoms): 341 s on 16 vCPUs (Intel Xeon).", "r²SCAN and HSE06 bands of a free sheet in VASP, on 12×12 k-points (3 atoms): 122 s on 16 vCPUs (AMD EPYC).", "r²SCAN bands of a free sheet with spin–orbit coupling in VASP, on 24×24 k-points (3 atoms): 206 s on 16 vCPUs (Intel Xeon).", "r²SCAN+rVV10 relaxation of a free sheet in VASP, on 9×8 k-points (4 atoms): 2,018 s on 16 vCPUs (AMD EPYC).", "r²SCAN and HSE06 bands of a free sheet in VASP, on 14×10 k-points (4 atoms): 404 s on 16 vCPUs (AMD EPYC).", "r²SCAN bands of a free sheet with spin–orbit coupling in VASP, on 42×30 k-points (4 atoms): 2,866 s on 16 vCPUs (AMD EPYC).", "r²SCAN+rVV10 search for the stack's spacing in VASP, on 3×2 k-points (96 atoms): 7,518 s on 60 vCPUs (Intel Xeon).", "r²SCAN+rVV10 relaxation of the stack in VASP, on 3×2 k-points, 2 runs (96 atoms): 3,133 to 4,482 s each on 60 vCPUs (AMD EPYC).", "r²SCAN+rVV10 energy and dipole of the stack in VASP, on 3×2 k-points (96 atoms): 3,778 s on 60 vCPUs (AMD EPYC).", "r²SCAN+rVV10 energy and dipole of the stack's lower sheet in VASP, on 3×2 k-points (48 atoms): 487 s on 60 vCPUs (Intel Xeon).", "r²SCAN+rVV10 energy and dipole of the stack's upper sheet in VASP, on 3×2 k-points (48 atoms): 961 s on 60 vCPUs (AMD EPYC)."]}